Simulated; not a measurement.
{"formula": "Y3In3TiS8", "space_group": "R-3m", "property": "Seebeck coefficient against doping and temperature", "of": {"carriers": "holes"}, "method": {"name": "Boltzmann equation at a constant relaxation time, on HSE06's bands with spin–orbit coupling, as our own script fitted them to its levels and r²SCAN's", "program": "The DFT code and BoltzTraP2 26.3.1", "known_error": "In our tests on five undoped semimetals at 300 K, it had the wrong sign in two, and missed the measured coefficients by 8 to 79 μV/K, while it gave another, Fe₂VAl, a false gap of about 1 eV. In later tests with the DFT code on ScAs and WSi₂, whose bands overlap by over 1 eV, it had the right signs, and missed their small coefficients by up to 7 μV/K. In our tests on 16 doped crystals with gaps under 1 eV in r²SCAN, it missed 66 measured coefficients by 20 μV/K in the median, and nine in ten by under 70."}, "notes": ["BoltzTraP2 interpolated the bands from 103 k-points that symmetry leaves distinct, and misses further points near the edges by about 2 meV.", "The undoped values hang on the gap, and the coefficient above all on the assumption that electrons and holes have the same relaxation time. At 300 K they hold only for a perfect crystal, since a real one's defects can outnumber so few carriers.", "Each mass is that of one parabolic band with as many holes and the same conductivity or Seebeck coefficient. Those are of the holes alone, and count the undoped crystal's own among them.", "The values without an axis are for grains of all orientations side by side.", "While one sign of carrier conducts, the coefficient depends on how the relaxation time changes with energy, and not on its length. The second set of values has scattering in proportion to the density of states, which in doped crystals missed measurements by more, nearly always falling short, and sometimes had the wrong sign.", "Doping only moves the Fermi level in the static crystal's bands, which is crude at 10²¹ per cm³. Phonon drag and polarons are left out, and whether the crystal can be so doped or so heated isn't calculated."], "caution": "Some of these results are doubtful; see the notes after them.", "structure": {"cell": {"a": 7.699, "c": 22.014}, "sites": [["Y", "9d", 0.5, 0, 0.5], ["In", "9e", 0.5, 0, 0], ["Ti", "3b", 0, 0, 0.5], ["S", "6c", 0, 0, 0.2359], ["S", "18h", 0.1523, 0.8477, 0.5656]], "relaxed_in": "r²SCAN+rVV10", "starting_structure": "a calculated one from the Alexandria database"}, "values": {"net_doping_per_cm3": [1e+18, 1e+19, 1e+20, 1e+21], "seebeck_coefficient_microvolt_per_K": {"300 K": [343, 161, 48, null], "600 K": [240, 240, 92, null], "900 K": [150, 214, 131, null]}, "seebeck_coefficient_with_scattering_by_density_of_states_microvolt_per_K": {"300 K": [292, 115, 24, null], "600 K": [278, 189, 51, null], "900 K": [213, 200, 78, null]}, "seebeck_coefficient_by_axis_microvolt_per_K": {"a": {"300 K": [344, 163, 51, null], "600 K": [86, 236, 97, null], "900 K": [5, 143, 136, null]}, "c": {"300 K": [342, 160, 47, null], "600 K": [353, 241, 90, null], "900 K": [278, 259, 127, null]}}, "conductivity_over_relaxation_time_1e18_per_ohm_m_s": {"300 K": [0.11, 1.0, 8.5, null], "600 K": [0.22, 0.97, 8.3, null], "900 K": [0.87, 1.3, 8.0, null]}, "conductivity_over_relaxation_time_by_axis_1e18_per_ohm_m_s": {"a": {"300 K": [0.054, 0.52, 4.6, null], "600 K": [0.14, 0.5, 4.5, null], "900 K": [0.61, 0.76, 4.4, null]}, "c": {"300 K": [0.22, 2.1, 17, null], "600 K": [0.37, 1.9, 16, null], "900 K": [1.4, 2.4, 15, null]}}, "undoped_seebeck_coefficient_microvolt_per_K": {"300 K": 217, "600 K": 154, "900 K": 137}, "undoped_seebeck_coefficient_with_scattering_by_density_of_states_microvolt_per_K": {"300 K": 379, "600 K": 261, "900 K": 212}, "undoped_seebeck_coefficient_by_axis_microvolt_per_K": {"a": {"300 K": -101, "600 K": -53, "900 K": -15}, "c": {"300 K": 527, "600 K": 354, "900 K": 278}}, "undoped_conductivity_over_relaxation_time_1e18_per_ohm_m_s": {"300 K": 0.0034, "600 K": 0.17, "900 K": 0.84}, "undoped_conductivity_over_relaxation_time_by_axis_1e18_per_ohm_m_s": {"a": {"300 K": 0.0026, "600 K": 0.13, "900 K": 0.61}, "c": {"300 K": 0.0052, "600 K": 0.27, "900 K": 1.3}}, "undoped_carriers_of_each_sign_per_cm3": {"300 K": 2.2e+16, "600 K": 1.3e+18, "900 K": 7.1e+18}, "fermi_level_below_the_valence_band_top_eV": {"300 K": [-0.04, 0.04, 0.21, null], "600 K": [-0.1, -0.01, 0.2, null], "900 K": [-0.09, -0.04, 0.18, null]}, "conductivity_mass_in_electron_masses": {"300 K": [0.26, 0.27, 0.33, null], "600 K": [0.29, 0.3, 0.34, null], "900 K": [0.32, 0.32, 0.35, null]}, "seebeck_mass_in_electron_masses": {"300 K": [0.31, 0.31, 0.35, null], "600 K": [0.32, 0.33, 0.35, null], "900 K": [0.34, 0.34, 0.36, null]}, "highest_power_factor_over_relaxation_time_1e10_W_per_m_K2_s": {"300 K": 2.7, "600 K": 7.5, "900 K": 14}, "doping_at_that_power_factor_per_cm3": {"300 K": 2e+19, "600 K": 5e+19, "900 K": 5e+20}, "seebeck_coefficient_at_that_power_factor_microvolt_per_K": {"300 K": 133, "600 K": 133, "900 K": 69}, "with_a_coefficient_of_at_least_100_microvolt_per_K": {"highest_power_factor_over_relaxation_time_1e10_W_per_m_K2_s": {"900 K": 14}, "doping_at_that_power_factor_per_cm3": {"900 K": 1e+20}, "seebeck_coefficient_at_that_power_factor_microvolt_per_K": {"900 K": 126}}, "gap_of_these_bands_eV": 0.3}, "ground_state": {"method": "r²SCAN+rVV10", "program": "dft", "energy_above_hull_meV_per_atom": 99, "magnetic_order": "none"}, "notes_on_the_results": {"notes": ["The bands are r²SCAN's, corrected by a fit to HSE06's own levels at 46 k-points. Near the edges the fit misses a point that is left out of it by about 6 meV, on average.", "The bands have a gap of 0.30 eV, against a gap of 0.02 eV in r²SCAN with spin–orbit coupling.", "Within 0.3 eV of their top, the valence bands have maxima at the zone-boundary point k = (0, 0, 1.5) (one valley). Here k is in the reciprocal axes of the conventional cell. Valleys with a barrier of under 15 meV between them count as one.", "If the real crystal has a gap, even HSE06 may leave it too narrow or closed, since the structure was relaxed without one, which can move the bonds that set it.", "The undoped crystal's own electrons and holes change the coefficient by 10 μV/K or more up to 10¹⁸ per cm³ at 600 K and up to 10¹⁹ at 900 K, and the second set's often at heavier doping and lower temperature too. Those values hang on the gap, and on giving electrons and holes the same relaxation time.", "A null Seebeck coefficient at one doping is where the Fermi level would lie over 0.5 eV beyond the gap, which wasn't calculated.", "The highest power factor is sought among the dopings of 10¹⁷ to 10²¹ per cm³ that give the coefficient the carriers' own sign, and leave the Fermi level within 0.5 eV of the gap. At 900 K it is still rising at one of those limits. At 900 K its coefficient is under 100 μV/K in size, so the carriers' own conduction of heat would leave a poor thermoelectric.", "The remaining notes are on the crystal's structure and ground state.", "The ground state's bands, in r²SCAN+rVV10, touch or overlap only slightly, and that functional can close a real gap."]}, "run_times": {"this_property": ["r²SCAN single point, 2 runs (15 atoms): 6 s (25 k-points) and 11 s (100 k-points) on 4 vCPUs (AMD EPYC).", "r²SCAN single point (15 atoms, 245 k-points): 7 s on 16 vCPUs (AMD EPYC).", "r²SCAN single point with band energies, 2 runs (15 atoms, 4×4×4 k-mesh): 7 s (bands at 62 k-points) and 17 s (bands at 250 k-points) on 16 vCPUs (AMD EPYC).", "r²SCAN single point with band energies, 2 runs (15 atoms, 4×4×4 k-mesh): 14 s (bands at 12 k-points) and 18 s (bands at 22 k-points) on 4 vCPUs (AMD EPYC).", "r²SCAN+SOC single point with band energies, 6 runs (15 atoms, 4×4×4 k-mesh): from 18 s (bands at 3 k-points) to 73 s (bands at 41 k-points) on 16 vCPUs (Intel Xeon), summing to 3.6 min.", "Gaussian-process model of a hybrid's correction to the bands, 4 runs: 1 s each on 4 vCPUs (Intel Xeon), summing to 4 s.", "HSE06+SOC single point with band energies, 4 runs (15 atoms, 16 k-points, light settings): from 1.9 min (bands at 12 k-points) to 2.8 min (bands at 9 k-points) on 32 vCPUs (Intel Xeon), summing to 9.3 min.", "BoltzTraP2, band interpolation and Boltzmann transport (15 atoms, 6 bands, 103 irreducible k-points): 4 s on 4 vCPUs (Intel Xeon).", "BoltzTraP2, band interpolation and search for valleys (15 atoms, 6 bands, 103 irreducible k-points): 4 s on 4 vCPUs (Intel Xeon).", "Together these used 6.1 vCPU-hours."]}}